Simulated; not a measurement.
{"formula": "Sr3CoN3", "space_group": "P6_3/m", "property": "effective masses", "method": {"name": "r²SCAN without spin–orbit coupling or phonons, as the bare bands' conductivity masses, averaged over each edge's carriers at 300 K", "program": "The DFT code and BoltzTraP2 26.3.1", "known_error": "We have no test on magnets or on bands as narrow as its holes', whose masses depend strongly on the functional, and whose real carriers often hop as small polarons."}, "notes": ["A carrier's mass is the harmonic mean over directions.", "The distance to the next band is the least at one k-point, among the states within 0.1 eV of the edge.", "The masses are averaged over magnetic domains.", "The moments are held in their order, which a real crystal may have lost at 300 K. Another order, even of nearly the same energy, can halve or double a heavy mass.", "The remaining notes are on the crystal's structure and ground state.", "r²SCAN can choose the wrong magnetic order, or give one to a crystal that really has none."], "caution": "Some of these results are doubtful; see the notes after them.", "values": {"electron_mass_mₑ": 0.43, "electron_masses_by_direction_mₑ": {"in the ab plane": 0.32, "along c": 1.6}, "electron_density_of_states_mass_mₑ": 0.6, "effective_density_of_conduction_states_at_300_K_per_cm3": 1.2e+19, "distance_to_the_next_conduction_band_of_its_spin_eV": 0.6, "hole_mass_mₑ": 4.1, "hole_masses_by_direction_mₑ": {"in the ab plane": 4.2, "along c": 4.0}, "hole_density_of_states_mass_mₑ": 5.5, "effective_density_of_valence_states_at_300_K_per_cm3": 3.3e+20, "distance_to_the_next_valence_band_of_its_spin_eV": 0.01}, "structure": {"cell": {"a": 7.611, "c": 5.277}, "sites": [["Sr", "6h", 0.3649, 0.0777, 0.25], ["Co", "2c", "1/3", "2/3", 0.25], ["N", "6h", 0.1097, 0.6941, 0.25]], "relaxed_in": "r²SCAN", "starting_structure": "a calculated one from the Materials Project"}, "ground_state": {"method": "r²SCAN", "program": "dft", "energy_above_hull_meV_per_atom": 0, "magnetic_order": "antiferromagnetic", "kind_of_order_is_decided_in_this_method": false}, "notes_on_the_results": {"notes": ["The gap of these bands, 0.27 eV, is well under HSE06's, 1.14, but HSE06 can overstate the gaps of such compounds, so either may be the nearer.", "The real crystal may be a metal, without these band edges.", "The magnetic cell is twice as large as the crystal's primitive cell. That folds the bands, so the next band can be the same one, brought from another wavevector.", "The remaining notes are on the crystal's structure and ground state.", "The magnetic order is undecided, since the states that were compared may fill their orbitals differently.", "Calculated moments can open a gap as narrow as this crystal's in one that is really a metal, as r²SCAN's do in TaSe₂, though a real gap may also be wider."]}, "run_times": {"this_property": ["r²SCAN single point with band energies, 6 runs (28 atoms, 80 k-points, spin-polarised): from 35 s (bands at 35 k-points) to 1.8 min (bands at 320 k-points) on 16 vCPUs (AMD EPYC), summing to 7.2 min.", "BoltzTraP2, band interpolation and Boltzmann transport (28 atoms, 12 bands, 694 irreducible k-points): 21 s on 4 vCPUs (AMD EPYC).", "Together these used 1.9 vCPU-hours."]}}